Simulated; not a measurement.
{"what": "The passage of one Rh atom through monolayer 1H-WS₂ with no defect.", "series": ["Metals through monolayer 1H-WS₂ with no defect (the metal changes)", "Rh through openings in monolayer 1H-WS₂ (the opening changes)", "Rh through sheets with no defect (the sheet changes)"], "method": "Plane-wave PAW DFT in our DFT code, with a smooth cutoff about 450 eV, Gaussian smearing of 0.01 eV, a dipole correction and a search for lower electronic states at each minimum and top. Structures, and every value that names no other method, are from r²SCAN+rVV10 on Γ alone, at its own lattice constant. The values of HSE06+rVV10, rev-vdW-DF2, RPBE are single points at those structures, and not their own minima or saddles. HSE06's rVV10 has our DFT code's own fitted damping. RPBE has no dispersion. Each value under energies includes the change that r²SCAN+rVV10 gave on a Γ-centred 3×3 k-mesh. The periodic cell is neutral, with one guest, and the sheet free-standing, with no substrate, metal film or field. Energies are static, with no zero-point or thermal terms, and with collinear spin and no spin–orbit coupling.", "search": "The learned potential PET-MAD-S 1.6 proposed the structures: it dropped the atom on up to ten spots of each face (or of one, where they're alike) and put it at 16 random places in the sheet, all within 2.4 Å of the cell's middle, and relaxed 14 ways through, of which 2 had their minima relaxed in DFT. The minima and tops given here were then relaxed in r²SCAN+rVV10, with every atom free and the cell fixed, the tops by a climbing elastic band. The atom was also dropped on any of the usual sites that those lacked in r²SCAN+rVV10 itself. The path is the lowest over all those hops, which may be joined through copies by symmetry. Hops that looked far lower than the highest weren't climbed. No path was tried on which the atom stays behind in place of one of the sheet's, so a lower route may exist.", "lab_check": "The barriers are unchecked, as we found no measured one for a metal's passage through a known opening. Against related measurements, mostly on supported sheets or bulk crystals, r²SCAN+rVV10 missed two of our marks. Taking a top under the free atom's energy plus 0.3 eV as passable, it gave 4 of 5 reported outcomes (3 of them inferred with DFT's help), but not the only one that was blocked, Au at bilayer silica. For K on graphene it gave a binding 46% (0.46 eV) stronger, and a height just over 7% lower, than those on graphite, against marks of 25% and 7%. It met our marks on 6 bond lengths in graphene's holes (1.2% off on average; 4 are EXAFS fits of N-doped carbon powders) and on adatoms' sites and magnetism (5 of 6 right, but not Co's site).", "known_errors": "The search can miss a lower path or minimum. A second one, with other random starts and twice the effort, moved 5 of 58 random cases' barriers by over 0.1 eV: one down by 0.4 eV (53%), and four up by 8 to 14%. Another learned potential led DFT to a barrier over 0.1 eV lower in 2 of 27 (by 4 to 5%), and to such a deeper minimum in 1 of 28 (by 7% of its binding). Cells about twice as large moved 10 barriers by 0.05 eV on average (1.5% of their mean, but 45% of the smallest), and their binding energies by up to 7%, though the cases that depend most on the k-mesh weren't among them. In 4 cases VASP, on the same structures, differed by up to 0.02 eV in the barrier (at most 8%) and up to 0.13 eV in the binding energy (29% of that one).", "definitions": "A minimum counts if the guest has pulled none of the sheet's atoms from its place, or else only where no other was found. A landing is the lowest such one that an atom dropped from that side relaxed into, which can lie within the sheet, or at which the proposed paths stopped at over 2.1 Å from the middle on that side, if the way from there has the same top. A barrier is the path's top over that landing, so it leaves out the energy to get away again afterwards. The binding energy is the free atom's and the empty sheet's, less that of the deepest minimum that counts, which needn't lie on the path. A height is over the sheet's middle plane, as that lies about the atom. The solid metal is fcc Rh.", "empty_sheet": {"cell": "W27S54", "unstrained_lattice_constant_A": 3.17, "faces_are_alike": true, "widest_straight_channel_radius_to_the_nuclei_A": 1.83, "cell_moment_muB": {"r²SCAN+rVV10": 0.0, "HSE06+rVV10": 0.0, "rev-vdW-DF2": 0.0, "RPBE": 0.0}, "highest_filled_and_lowest_empty_level_from_the_upper_vacuum_eV": {"r²SCAN+rVV10": [-5.95, -3.98], "HSE06+rVV10": [-6.19, -3.83]}}, "free_atom_moment_muB": {"r²SCAN+rVV10": 3.0, "HSE06+rVV10": 3.0, "rev-vdW-DF2": 3.0, "RPBE": 3.0}, "energies": {"barrier_from_above_eV": {"r²SCAN+rVV10": 4.67, "HSE06+rVV10": 4.65, "rev-vdW-DF2": 4.63, "RPBE": 5.12}, "binding_energy_eV": {"r²SCAN+rVV10": 2.67, "HSE06+rVV10": 2.38, "rev-vdW-DF2": 2.99, "RPBE": 2.05}, "top_over_the_free_atom_eV": {"r²SCAN+rVV10": 2.0, "HSE06+rVV10": 2.27, "rev-vdW-DF2": 1.64, "RPBE": 3.08}, "deepest_minimum_over_the_solid_metal_eV": {"r²SCAN+rVV10": 3.11}, "top_over_the_solid_metal_eV": {"r²SCAN+rVV10": 7.79}}, "agreement": {"barrier_from_above": "The 4 functionals span 0.49 eV (10% of r²SCAN+rVV10's value), and agree on the sign.", "binding_energy": "The 4 functionals span 0.94 eV (35% of r²SCAN+rVV10's value), and agree on the sign.", "top_over_the_free_atom": "The 4 functionals span 1.44 eV (72% of r²SCAN+rVV10's value), and agree on the sign."}, "rates": {"about": "log₁₀ of the passages a second of an atom at the upper landing, by Arrhenius's law with an assumed, and not calculated, attempt frequency of 10¹³ per second. It leaves out getting away on the far side, and the atom's leaving by easier ways.", "at_100_C": {"r²SCAN+rVV10": -50.1, "HSE06+rVV10": -49.8, "rev-vdW-DF2": -49.5, "RPBE": -56.2, "spread_in_decades": 6.6}, "at_400_C": {"r²SCAN+rVV10": -22.0, "HSE06+rVV10": -21.8, "rev-vdW-DF2": -21.7, "RPBE": -25.3, "spread_in_decades": 3.7}}, "landing_from_above": {"height_A": 2.73, "nearest_neighbours_A": {"S": [2.25, 2.25, 2.27], "W": [2.73]}, "guest_hirshfeld_moment_muB": 0.71, "guest_bader_charge_e": 0.25, "largest_move_of_a_sheet_atom_A": 0.15, "cell_moment_muB": {"r²SCAN+rVV10": 1.0, "HSE06+rVV10": 1.0, "rev-vdW-DF2": 1.0, "RPBE": 1.0}, "highest_filled_and_lowest_empty_level_from_the_upper_vacuum_eV": {"r²SCAN+rVV10": [-5.17, -4.8], "HSE06+rVV10": [-5.53, -4.3]}}, "top_of_the_path": {"height_A": 0.53, "nearest_neighbours_A": {"S": [2.28, 2.32, 2.33, 2.62], "W": [2.41, 2.53, 2.57]}, "guest_hirshfeld_moment_muB": 0.32, "guest_bader_charge_e": 0.04, "sheet_bonds_opened": ["S–W from 2.41 to 4.16 Å", "S–W from 2.41 to 3.41 Å"], "sheet_bonds_made": ["S–W from 3.98 to 2.57 Å", "S–W from 3.98 to 2.63 Å"], "largest_move_of_a_sheet_atom_A": 1.38, "cell_moment_muB": {"r²SCAN+rVV10": 1.0, "HSE06+rVV10": 1.0, "rev-vdW-DF2": 1.0, "RPBE": 1.0}, "highest_filled_and_lowest_empty_level_from_the_upper_vacuum_eV": {"r²SCAN+rVV10": [-5.2, -4.89], "HSE06+rVV10": [-5.42, -4.76]}, "energy_of_bending_the_sheet_alone_eV": 7.79}, "path": {"about": "From above to below, in r²SCAN+rVV10, without the finer mesh. Energies count from the landing from above, and the images' include the smearing's entropy.", "steps": [{"minimum_eV": 0.0, "height_A": 2.73, "nearest_neighbours_A": {"S": [2.25, 2.25, 2.27], "W": [2.73]}}, {"hop": "climbed", "top_eV": 4.58, "images_height_A": [2.73, 3.03, 2.71, 1.83, 1.51, 1.08, 0.53, 0.0], "images_eV": [0.0, 0.74, 0.93, 1.6, 1.9, 4.3, 4.58, 4.06], "images_cell_moment_muB": [1.0, 1.0, 1.0, 1.0, 1.0, 1.0, 1.0, 1.0]}, {"minimum_eV": 4.06, "height_A": 0.0, "nearest_neighbours_A": {"S": [2.26, 2.26, 2.42, 2.42], "W": [2.31, 2.57, 2.62, 3.23]}}, {"hop": "a copy of another by symmetry", "top_eV": 4.58, "images_height_A": [-0.0, -0.53, -1.08, -1.51, -1.83, -2.71, -3.03, -2.73], "images_eV": [4.06, 4.58, 4.3, 1.9, 1.6, 0.93, 0.74, 0.0], "images_cell_moment_muB": [1.0, 1.0, 1.0, 1.0, 1.0, 1.0, 1.0, 1.0]}, {"minimum_eV": 0.0, "height_A": -2.73, "nearest_neighbours_A": {"S": [2.25, 2.25, 2.27], "W": [2.73]}}], "higher_paths_tops_eV": [5.39]}, "structures": {"about": "Cartesian positions in Å, from r²SCAN+rVV10, of the guest and of 24 of the sheet's atoms about its way.", "cell": [[14.265, 8.236, 0.0], [-14.265, 8.236, 0.0], [0.0, 0.0, 17.0]], "empty": ["W 3.17 1.83 0.00", "W 0.00 1.83 0.00", "S 1.59 0.92 1.56", "S 1.59 0.92 -1.56", "S 0.00 3.66 1.56", "S 0.00 3.66 -1.56", "W -3.17 -3.66 0.00", "S -1.58 -4.58 1.56", "S -1.59 -4.58 -1.56", "W 0.00 -3.66 0.00", "W -1.58 -0.92 0.00", "S 0.00 -1.83 1.56", "S 0.00 -1.83 -1.56", "W 1.59 -0.92 0.00", "S 3.17 -1.83 1.56", "S 3.17 -1.83 -1.56", "W -4.76 -0.92 0.00", "S -3.17 -1.83 1.56", "S -3.17 -1.83 -1.56", "S -4.76 0.92 1.56", "S -4.76 0.92 -1.56", "W -3.17 1.83 0.00", "S -1.58 0.92 1.56", "S -1.58 0.92 -1.56"], "landing_from_above": ["Rh -1.54 -0.89 2.79", "W 3.17 1.83 0.01", "W 0.00 1.84 0.03", "S 1.59 0.91 1.58", "S 1.57 0.91 -1.54", "S 0.00 3.68 1.57", "S 0.00 3.65 -1.56", "W -3.15 -3.67 0.02", "S -1.57 -4.60 1.57", "S -1.59 -4.58 -1.56", "W 0.00 -3.69 0.00", "W -1.57 -0.91 0.06", "S 0.10 -1.92 1.64", "S -0.02 -1.82 -1.52", "W 1.59 -0.92 0.02", "S 3.19 -1.84 1.56", "S 3.16 -1.83 -1.56", "W -4.76 -0.89 0.02", "S -3.25 -1.87 1.65", "S -3.14 -1.81 -1.51", "S -4.77 0.94 1.57", "S -4.76 0.91 -1.57", "W -3.19 1.84 0.00", "S -1.62 1.04 1.64", "S -1.59 0.89 -1.52"], "top_of_the_path": ["Rh -0.60 -0.21 0.65", "W 3.14 1.86 0.02", "W -0.02 2.19 0.11", "S 1.54 0.96 1.61", "S 1.51 0.95 -1.46", "S 0.02 3.95 1.66", "S -0.01 3.83 -1.59", "W -3.59 -3.81 -0.03", "S -1.62 -4.43 1.43", "S -1.61 -4.42 -1.54", "W 0.36 -3.85 -0.04", "W -1.61 -2.30 0.00", "S 0.27 -2.09 1.71", "S 0.22 -1.97 -1.57", "W 1.77 -1.01 0.04", "S 3.32 -1.89 1.59", "S 3.25 -1.85 -1.61", "W -4.85 -0.91 0.03", "S -3.36 -1.98 1.60", "S -3.32 -1.89 -1.57", "S -4.79 0.91 1.62", "S -4.69 0.93 -1.49", "W -3.21 1.94 0.16", "S -1.62 1.41 1.90", "S -1.52 0.91 -1.16"]}, "run_times": ["relaxation with r²SCAN+rVV10 in our DFT code (3 atoms): 5 s on 8 vCPUs (AMD EPYC).", "starting structures, relaxed by the learned potential PET-MAD-S 1.6 (81 atoms): 47 s on 4 vCPUs (AMD EPYC).", "r²SCAN+rVV10 relaxations in our DFT code, with searches for lower electronic states, 10 runs (81 to 82 atoms): 54 to 600 s each on 16 vCPUs (AMD EPYC).", "a search for resting places and paths, by the learned potential PET-MAD-S 1.6 (82 atoms): 1,187 s on 8 vCPUs (AMD EPYC).", "r²SCAN+rVV10 climbing elastic band in our DFT code, with a search for lower electronic states at its top, 2 runs (82 atoms): 909 to 1,231 s each on 16 vCPUs (AMD EPYC).", "single points in our DFT code, with searches for lower electronic states, by r²SCAN+rVV10, rev-vdW-DF2, RPBE, 4 runs (1 to 82 atoms): 60 to 417 s each on 16 vCPUs (AMD EPYC).", "HSE06+rVV10 single point in our DFT code, started from r²SCAN+rVV10's, with searches for lower electronic states, 4 runs (1 to 82 atoms): 14 to 46 s each on one H200.", "single points in our DFT code, with searches for lower electronic states, by r²SCAN+rVV10 (81 atoms): 148 s on 16 vCPUs (AMD EPYC).", "r²SCAN+rVV10 relaxation of the solid metal in our DFT code (1 atoms): 10 s on 8 vCPUs (AMD EPYC)."]}